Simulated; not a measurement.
{"formula": "ScHfIr4Si2", "space_group": "Amm2", "property": "relaxed structure and formation energy", "method": {"name": "r²SCAN", "program": "dft", "known_error": "On alloys and other crystals with few anions or none in our tests, it missed measured formation enthalpies by 0.05 eV per atom and volumes by 1.5% on average. Its competing phases and elements may have used any of our builds. Put on one zero, their energies agreed within 0.13 meV per atom in nine of ten, but about one magnetic run in fifty ended in another state."}, "notes": ["The values with spin–orbit coupling rest on a further run, with no atom moved. All the others leave it out.", "The hull is built from a list of measured and predicted phases of these elements, in the same method. Most of those were relaxed by a learned potential and then loosely by DFT, which in a few left the potential's cell as it was.", "In our tests the cohesive energies of 22 transition metals missed by 0.4 eV per atom on average, and a compound carries its elements' errors in proportion.", "The states at the Fermi level are averaged over about 0.1 eV.", "A label such as Ir1 counts that element's sites, in the structure's order.", "The formation energy is relative to hcp Sc (ferromagnetic in r²SCAN, unlike the real metal; the moments lower that metal by about 40 meV per Sc atom), hcp Hf, fcc Ir and diamond Si.", "Our list of phases has no other structure of this formula, so none was compared."], "structure": {"cell": {"a": 6.907, "b": 3.675, "c": 9.637}, "sites": [["Sc", "2a", 0, 0, 0], ["Hf", "2b", 0.5, 0, 0.1133], ["Ir", "4c", 0.2046, 0, 0.6942], ["Ir", "4c", 0.2975, 0, 0.4177], ["Si", "2a", 0, 0, 0.2828], ["Si", "2b", 0.5, 0, 0.8324]], "relaxed_in": "r²SCAN", "before_relaxation": {"source": "a calculated one from the Open Quantum Materials Database", "space_group": "Amm2", "cell": {"a": 6.968, "b": 3.676, "c": 9.727}, "sites": [["Sc", "2a", 0, 0, 0], ["Hf", "2b", 0.5, 0, 0.1095], ["Ir", "4c", 0.2045, 0, 0.6916], ["Ir", "4c", 0.2977, 0, 0.4167], ["Si", "2a", 0, 0, 0.2829], ["Si", "2b", 0.5, 0, 0.8286]]}}, "values": {"formation_energy_eV_per_atom": -0.963, "energy_above_hull_meV_per_atom": 85, "cohesive_energy_eV_per_atom": 6.99, "band_gap_eV": 0.0, "states_at_fermi_level_per_eV_per_atom": 0.54, "unenhanced_sommerfeld_coefficient_mJ_per_K2_per_mol_of_atoms": 1.28, "density_g_per_cm3": 14.24, "volume_Å3_per_atom": 15.29, "magnetic_order": "none", "formation_energy_with_spin_orbit_eV_per_atom": -0.958, "band_gap_with_spin_orbit_eV": 0.0, "states_at_fermi_level_with_spin_orbit_per_eV_per_atom": 0.55, "dimensions_of_bonding": 3, "is_polar": true, "nearest_neighbours_Å": {"Ir–Si": 2.43, "Hf–Si": 2.71, "Sc–Si": 2.73}, "neighbours": {"Sc": "3 Si (1 at 2.73 and 2 at 2.79 Å), 10 Ir (4 at 2.87, 4 at 2.98 and 2 at 3.27 Å), 2 Hf at 3.62 Å and 2 Sc at 3.67 Å", "Hf": "3 Si (1 at 2.71 and 2 at 2.80 Å), 10 Ir (4 at 2.85, 4 at 2.98 and 2 at 3.25 Å), 2 Sc at 3.62 Å and 2 Hf at 3.67 Å", "Ir1": "3 Si (1 at 2.44 and 2 at 2.47 Å), 4 Ir (1 at 2.74, 1 at 2.83 and 2 at 2.90 Å), 2 Hf at 2.85 Å and 3 Sc (2 at 2.98 and 1 at 3.27 Å)", "Ir2": "3 Si (1 at 2.43 and 2 at 2.45 Å), 4 Ir (1 at 2.74, 1 at 2.80 and 2 at 2.90 Å), 2 Sc at 2.87 Å and 3 Hf (2 at 2.98 and 1 at 3.25 Å)", "Si1": "6 Ir (2 at 2.43 and 4 at 2.47 Å) and 3 Sc (1 at 2.73 and 2 at 2.79 Å)", "Si2": "6 Ir (2 at 2.44 and 4 at 2.45 Å) and 3 Hf (1 at 2.71 and 2 at 2.80 Å)"}, "shortest_distances_of_other_pairs_Å": {"Si–Si": 3.67}, "lowest_mixture_of_other_formulas": [{"formula": "Sc4Ir7Si6", "space_group": "Im-3m", "share_of_atoms": 0.531, "formation_energy_eV_per_atom": -1.129, "structure_is_from": "the Materials Project"}, {"formula": "HfIr3", "space_group": "Pm-3m", "share_of_atoms": 0.271, "formation_energy_eV_per_atom": -0.848, "structure_is_from": "the Materials Project"}, {"formula": "HfIrSi", "space_group": "Pnma", "share_of_atoms": 0.125, "formation_energy_eV_per_atom": -1.16, "structure_is_by_analogy": true}, {"formula": "Hf3Ir7Si4", "space_group": "C2/m", "share_of_atoms": 0.073, "formation_energy_eV_per_atom": -1.008, "structure_is_by_analogy": true}], "energy_above_that_mixture_meV_per_atom": 85}, "notes_on_the_results": {"notes": ["DFT reaches this structure both by itself and after a learned potential has taken the relaxation's first steps. No distortion of lower symmetry was looked for, except any that an order of spins or orbitals brings, so the crystal may be unstable against one.", "No lower state came from starting with parallel or opposed spins."]}, "run_times": {"relaxation_and_ground_state": ["The learned potential PET-MAD, first guess at the structure, which DFT may not use (8 atoms): 17 s on 4 vCPUs (AMD EPYC).", "r²SCAN single point, 11 runs (8 atoms): from 11 s (72 k-points, spin-polarised) to 36 s (750 k-points) on 4 vCPUs (AMD EPYC), summing to 4.0 min.", "r²SCAN single point, 2 runs (16 atoms, spin-polarised, light settings): 16 s (160 k-points) and 20 s (150 k-points) on 16 vCPUs (AMD EPYC).", "r²SCAN relaxation, 3 runs (8 atoms): from 10 s (320 k-points, 5 steps) to 20 s (750 k-points, 5 steps) on 16 vCPUs (AMD EPYC), summing to 45 s.", "r²SCAN relaxation (8 atoms, 120 k-points, 5 steps): 18 s on 4 vCPUs (AMD EPYC).", "r²SCAN single point with band energies (8 atoms, 384 k-points, bands at 295 k-points): 15 s on 16 vCPUs (AMD EPYC).", "r²SCAN single point with density of states (8 atoms, 144 k-points, 1,152-point k-mesh for the density of states): 28 s on 4 vCPUs (AMD EPYC).", "r²SCAN+SOC single point with density of states (8 atoms, 144 k-points, 1,152-point k-mesh for the density of states): 29 s on 16 vCPUs (AMD EPYC).", "Together these used 53 vCPU-minutes."]}}